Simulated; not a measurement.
{"formula": "LaCrB4", "space_group": "Pbam", "property": "electric field gradients and quadrupole couplings", "method": {"name": "r²SCAN", "program": "dft", "known_error": "In our tests on 74 crystals, none a known magnet or with a U, 83 quadrupole couplings lay typically 10% from the measured ones, but small ones can be far off, and in four salts with nearly degenerate d orbitals Fe's Mössbauer splittings were mostly 1.6 to 3 times too large."}, "notes": ["The gradients are for atoms at rest. Vzz is the tensor's principal value of largest size. A coupling is the size of eQVzz/h, for the isotope's tabulated quadrupole moment Q (Stone, IAEA, INDC(NDS)-0833, 2021). A site's number counts its element's sites in the structure's order.", "The gradients are those of the magnetic state, whose order, uneven filling of the orbitals or slight distortion can give a site a gradient or an asymmetry that the structure's symmetry forbids. Where it makes a site's atoms differ, the largest is given. An NQR line leaves out the hyperfine field of that order, which would split it.", "The remaining notes are on the crystal's structure and ground state.", "r²SCAN puts the magnetic metals Cr, Fe and Co too low in energy beside many of their compounds, so one that has been made can seem unstable, most of all where that element is among its competing phases.", "r²SCAN can give a metal moments that are too large, or that the real one lacks, and can choose the wrong order."], "caution": "Some of these results are doubtful; see the notes after them.", "values": {"sites": {"La": {"Vzz_1e21_V_per_m2": 3.93, "asymmetry": 0.62, "isotope": "139La", "quadrupole_coupling_size_MHz": 19.6, "highest_NQR_line_MHz": 4.02}, "Cr": {"Vzz_1e21_V_per_m2": 2.7, "asymmetry": 0.19, "isotope": "53Cr", "quadrupole_coupling_size_MHz": 9.79, "highest_NQR_line_MHz": 4.92}, "B1": {"Vzz_1e21_V_per_m2": -0.57, "asymmetry": 0.51, "Vzz_axis": "at 22° to its shortest bond (to B)", "isotope": "11B", "quadrupole_coupling_size_MHz": 0.558, "highest_NQR_line_MHz": 0.291}, "B2": {"Vzz_1e21_V_per_m2": 0.85, "asymmetry": 0.07, "Vzz_axis": "along c", "isotope": "11B", "quadrupole_coupling_size_MHz": 0.836, "highest_NQR_line_MHz": 0.418}, "B3": {"Vzz_1e21_V_per_m2": 0.5, "asymmetry": 0.98, "isotope": "11B", "quadrupole_coupling_size_MHz": 0.488, "highest_NQR_line_MHz": 0.28}, "B4": {"Vzz_1e21_V_per_m2": -0.26, "asymmetry": 0.17, "Vzz_axis": "at 34° to its shortest bond (to B)", "isotope": "11B", "quadrupole_coupling_size_MHz": 0.252, "highest_NQR_line_MHz": 0.126}}}, "structure": {"cell": {"a": 6.135, "b": 11.88, "c": 3.624}, "sites": [["La", "4g", 0.121, 0.152, 0], ["Cr", "4g", 0.1234, 0.4184, 0], ["B", "4h", 0.0238, 0.6854, 0.5], ["B", "4h", 0.1102, 0.5445, 0.5], ["B", "4h", 0.1458, 0.9669, 0.5], ["B", "4h", 0.2274, 0.8196, 0.5]], "relaxed_in": "r²SCAN", "starting_structure": "a guess, made by putting other elements into another crystal's structure, and relaxing or resizing it with learned potentials"}, "ground_state": {"method": "r²SCAN", "program": "dft", "energy_above_hull_meV_per_atom": 39, "magnetic_order": "antiferromagnetic"}, "notes_on_the_results": {"notes": ["By Löwdin's projections, B1's p orbital along the axis of Vzz holds 0.85 electrons, and the two across it 0.83 each on average; B2's p orbital along the axis of Vzz holds 0.87 electrons, and the two across it 0.86 each on average; B3's p orbital along the axis of Vzz holds 0.84 electrons, and the two across it 0.84 each on average. These counts move charge from anions to cations, so they compare only between sites with like neighbours, and to about 0.03 electron. In our tests an imbalance of under 0.2 electron followed the gradient poorly.", "At La and Cr, a coarser mesh of k-points may change the gradient by up to a quarter, or by 0.04 × 10²¹ V/m² where it is small.", "Where the asymmetry is near 1, Vzz's sign and axis say little."]}, "run_times": {"this_property": ["r²SCAN single point with electric field gradients, 2 runs (24 atoms, spin-polarised): 67 s (324 k-points) and 92 s (704 k-points) on 16 vCPUs (AMD EPYC).", "r²SCAN single point (24 atoms, 324 k-points, spin-polarised): 2.6 min on 16 vCPUs (Intel Xeon).", "Together these used 84 vCPU-minutes."]}}